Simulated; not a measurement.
{"formula": "SiAs2", "space_group": "Pbam", "property": "point defect", "of": {"defect": "Se on As's site", "site": ["As", "4h", 0.0472, 0.8896, 0.5]}, "method": {"name": "r²SCAN+rVV10 supercell at one k-point, searched from several starting structures in PBEsol, corrected for its size, and set against HSE06's band edges", "program": "VASP 6.6.1, with our DFT code for the band edges and the permittivity, and pydefect 0.10.1 for the correction", "known_error": "Twenty donors' levels were 0.15 eV from measured ones on average, but the seven deeper than 0.1 eV were 0.4 off and the worst 1.4; formation energies were 0.5 eV off for Schottky and Frenkel pairs, nearly all in halides, and a like calculation of neutral oxygen vacancies was 0.8 eV off."}, "notes": ["The remaining notes are on the crystal's structure and ground state.", "The gap in r²SCAN+rVV10 is typically 20 to 30% too narrow, by our tests."], "caution": "Some of these results are doubtful; see the notes after them.", "values": {"host_band_gap_eV": 1.5, "stable_charges": [1, -1], "further_charges_may_be_stable": true, "transition_levels": [{"charges": "+1/-1", "above_valence_band_eV": 1.43, "below_conduction_band_eV": 0.07}], "formation_energy_with_fermi_level_at_valence_band_top_eV": {"+1": 0.16, "-1": 3.02}, "formation_energy_with_fermi_level_in_mid_gap_eV": 0.91, "growth_for_these_energies": {"favours_the_defect": "most", "chemical_potentials_from_elements_at_0_K_eV": {"Se": -0.62, "As": 0.0}, "in_equilibrium_with": ["solid SiAsSe (structure by analogy)"]}}, "structure": {"cell": {"a": 10.171, "b": 15.047, "c": 3.65}, "sites": [["Si", "4g", 0.0918, 0.1462, 0], ["Si", "4h", 0.1897, 0.7641, 0.5], ["As", "4g", 0.1671, 0.2942, 0], ["As", "4g", 0.2277, 0.5449, 0], ["As", "4h", 0.0472, 0.8896, 0.5], ["As", "4h", 0.0983, 0.6141, 0.5]], "relaxed_in": "r²SCAN+rVV10", "starting_structure": "a calculated one from the Materials Project"}, "ground_state": {"method": "r²SCAN+rVV10", "program": "our DFT code", "energy_above_hull_meV_per_atom": 0, "magnetic_order": "none"}, "notes_on_the_results": {"notes": ["Charges from +1 to −1 were calculated, in a supercell of 72 atoms whose images lie 10.2 Å apart. There, at one mean-value k-point, away from Γ, VASP relaxed eleven defect structures with PBEsol, and then, with r²SCAN+rVV10, the best at each charge that the defect held. A relaxation stops, often at its first step in the second functional, once it is predicted to gain under 4 meV more in the first or 8 meV in the second, and that gain is counted. One that runs out of steps may have up to 50 meV left. The size correction (after Kumagai and Oba) uses a static permittivity of 9.1 to 12.5 by axis. Of three sites it is on the one that is lowest at a charge of +1, by 0.05 and 0.24 eV in PBEsol. Its other charges were started only there, and on another site its levels may differ. Of the four sites that As has, only three were calculated.", "Aligned by the mean electrostatic potential, HSE06's valence-band top lies 0.16 eV below r²SCAN+rVV10's, and its conduction-band bottom 0.19 eV above r²SCAN+rVV10's, whose gap is 1.15 eV with the supercell's settings. Unless it is said below, a deep level stays put while those edges move, so its depth changes by that edge's shift.", "The level (+1/−1) takes more than one electron at once, but there the charge 0 lies 0.03 eV higher by a hydrogen-like estimate, so near that a negative U isn't shown.", "At a charge of +1, it has 3 Si at 2.41 Å, where As had 3 Si at 2.37 Å. At a charge of −1, it has 2 Si at 2.30 to 2.51 Å, where As had 3 Si at 2.37 Å (of which 1 Si is now 2.82 Å away), and lies 0.5 Å off the site.", "At a charge of −1 the extra electrons spread widely from each of the search's usual starting structures that settled in PBEsol, whose conduction band lies too low. So four distorted starting structures were relaxed again at a k-point where that band lies 0.25 eV higher. The lowest structure that kept those electrons localised was relaxed in r²SCAN+rVV10 at the usual k-point, and kept them there too.", "The level (+1/−1) lies so near the conduction-band bottom that the charge −1 may not be stable. Only the nearest neighbours are listed, so longer bonds may be left out."]}, "run_times": {"this_property": ["Our DFT code, r²SCAN single point (24 atoms, 20 k-points): 8 s on 16 vCPUs (AMD EPYC).", "Our DFT code, r²SCAN single point (24 atoms, 72 k-points): 31 s on 4 vCPUs (Intel Xeon 6975P-C).", "Our DFT code, r²SCAN single point with band energies, 4 runs (24 atoms): from 23 s (20 k-points, bands at 15 k-points) to 31 s (20 k-points, bands at 7 k-points) on 4 vCPUs, summing to 1.9 min.", "Our DFT code, HSE06 single point with band energies (24 atoms, 32 k-points, bands at 2 k-points): 4.0 min on 32 vCPUs (AMD EPYC).", "Our DFT code, r²SCAN DFPT Γ-point phonons, permittivity and Born charges with their ground state (24 atoms, 40 k-points, further k-points of its own for the field's response): 4.3 min on 16 vCPUs (AMD EPYC).", "pydefect, finite-size charge corrections, 11 runs: 2 to 4 s each on 4 vCPUs (AMD EPYC), summing to 29 s.", "Its runs, timed or not, include those on the perfect crystal, and any on an element, but not those behind its hull of competing phases."]}}